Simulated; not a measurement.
{"formula": "MnNb2O6", "space_group": "Pbcn", "property": "the electronic and static permittivities, Born charges and optical vibrations at Γ", "method": {"name": "the dielectric response, starting from the crystal as relaxed in r²SCAN", "program": "our DFT code", "run_in": "r²SCAN, with HSE06's ε∞", "as_run": ["Our DFT code calculated the vibrations at Γ and the Born charges in r²SCAN, from the forces and the Berry phases with atoms moved, for the relaxed crystal, in its magnetic order. Perturbation theory here doesn't take that functional with spin, so the electronic permittivity is HSE06's, on the same structure. In our tests HSE06's electronic permittivity was 5% below the measured one in MnO, and 7 to 25% below PBEsol+U's in four oxides."], "by_quantity": ["birefringence: HSE06, on the structure from r²SCAN, of the electrons alone, at long wavelengths; in size", "electronic permittivity: HSE06, on the structure from r²SCAN", "refractive index: HSE06, on the structure from r²SCAN, of the electrons alone, at long wavelengths"], "in_general": "Perturbation theory gives the electronic permittivity and, except in most magnets, the Born charges. Where it can't take the ground state's functional, another stands in. Harmonic vibrations give the ions' part. Against measurements, r²SCAN's electronic permittivity was typically 5% off (HSE06's 2%), at worst 31% high or 66% low, and the top frequency 3%. Across 120 crystals, r²SCAN's static permittivity was typically 4% off below 20, and 21% above. Our DFT code gives the electrons' response and force constants. A repeat uses VASP. Our own scripts take slopes where runs give only forces or Berry phases, impose symmetry and sum rules, find the modes, and apply Gonze and Lee's formulas."}, "notes": ["Our DFT code calculated the vibrations at Γ and the Born charges in r²SCAN, from the forces and the Berry phases with atoms moved, for the relaxed crystal, in its magnetic order. Perturbation theory here doesn't take that functional with spin, so the electronic permittivity is HSE06's, on the same structure. In our tests HSE06's electronic permittivity was 5% below the measured one in MnO, and 7 to 25% below PBEsol+U's in four oxides."], "values": {"electronic_permittivity": "4.95 (in HSE06, on the structure from r²SCAN)", "static_permittivity": 23.4, "refractive_index": "2.224 (in HSE06, on the structure from r²SCAN)", "birefringence": "0.107 (in HSE06, on the structure from r²SCAN)", "lowest_optical_vibration_at_Γ_in_cm⁻¹": "68 (in r²SCAN)", "highest_vibration_at_Γ_without_the_longitudinal_shift_in_cm⁻¹": "838 (in r²SCAN)", "highest_vibration_at_Γ_with_the_longitudinal_shift_in_cm⁻¹": 861}, "structure": {"cell": {"a": 14.393, "b": 5.767, "c": 5.07}, "sites": [["Mn", "4c", 0, 0.175, 0.25], ["Nb", "8d", 0.1616, 0.3182, 0.7571], ["O", "8d", 0.0809, 0.1167, 0.9071], ["O", "8d", 0.0977, 0.3987, 0.437], ["O", "8d", 0.2443, 0.3735, 0.0856]], "relaxed_in": "r²SCAN", "starting_structure": "a measured one from the Crystallography Open Database"}, "notes_on_the_results": {"notes": ["Electronic permittivity ε∞, with the ions held: 4.93 along a, 4.71 along b and 5.19 along c, with a mean of 4.95. Well below the gap and above the vibrations, the mean gives a refractive index of 2.224, and the birefringence is 0.107.", "Born charges in e, as means over directions: Mn +2.80 (principal values +2.57, +2.57 and +3.24), Nb +6.20 (principal values +5.16, +6.24 and +7.21), O1 −2.21 (principal values −3.95, −1.53 and −1.15), O2 −2.55 (principal values −4.23, −2.27 and −1.14), O3 −2.84 (principal values −5.06, −2.48 and −1.00).", "Static permittivity, with the ions free and the cell held: 18.4 along a, 20.2 along b and 31.6 along c, with a mean of 23.4. Of the 18.5 that the ions add to the mean, 2.85 comes from the vibration at 223 cm⁻¹ (kinetic energy 71% O and 27% Nb), 2.78 from that at 236 cm⁻¹ (51% O, 26% Mn and 23% Nb) and 1.97 from that at 249 cm⁻¹ (50% Nb and 48% O). The lowest vibration that adds 0.1 or more is at 128 cm⁻¹ (70% Nb and 25% Mn), and adds 0.25. The polar vibrations' mean frequency, weighted by what each adds and taken over inverse squares, is 237 cm⁻¹.", "Optical vibrations at Γ, without the longitudinal shift, run from 68 to 838 cm⁻¹, and number 105. The lowest one's kinetic energy is 71% Nb and 28% O, and the highest one's 84% O and 16% Nb. With the field that a long polar wave brings, the highest frequency in any direction is 861 cm⁻¹.", "For comparison, the crystal was relaxed again and calculated wholly in PBEsol, with a U of 3.9 eV on Mn. Its volume there is 0.5% larger. That gives a mean electronic permittivity of 5.62 and a static one of 23.9, with the lowest vibration at 66 cm⁻¹."]}, "run_times": {"this_calculation": ["Our DFT code, r²SCAN finite-difference Γ-point phonons with their ground state (36 atoms, 40 k-points, spin-polarised): 24 min on 16 vCPUs (AMD EPYC).", "Our DFT code, r²SCAN single point with Berry-phase polarisation, 28 runs (36 atoms, 60 k-points, spin-polarised): 2.4 to 12 min each on 16 vCPUs, summing to 2.5 h.", "Our DFT code, HSE06 single point (36 atoms, 12 k-points, spin-polarised): 95 s on 16 vCPUs (AMD EPYC).", "Our DFT code, HSE06 DFPT permittivity and Born charges with their ground state (36 atoms, 12 k-points, spin-polarised): 21 min on 32 vCPUs (Intel Xeon).", "Our DFT code, PBEsol+U single point (36 atoms, 24 k-points, spin-polarised): 30 s on 4 vCPUs (AMD EPYC).", "Our DFT code, PBEsol+U single point (36 atoms, 100 k-points, spin-polarised): 39 s on 16 vCPUs (Intel Xeon).", "Our DFT code, PBEsol+U relaxation (36 atoms, 24 k-points, spin-polarised, 6 steps): 25 s on 16 vCPUs (AMD EPYC).", "Our DFT code, PBEsol+U single point with band energies, 3 runs (36 atoms, 100 k-points, spin-polarised): from 37 s (bands at 16 k-points) to 65 s (bands at 48 k-points) on 16 vCPUs, summing to 2.6 min.", "Our DFT code, PBEsol+U DFPT Γ-point phonons, permittivity and Born charges with their ground state (36 atoms, 40 k-points, 160-point k-mesh for the field's response in a reduced basis, spin-polarised): 58 min on 16 vCPUs (AMD EPYC).", "Together these used 74 vCPU-hours."]}}